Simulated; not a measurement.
{"film": "amorphous HfSiO₄", "guest": "Tl", "method": "Plane-wave PAW DFT in our DFT code, at Γ, in fixed periodic cells with one added atom of the guest. Many starts were proposed by a learned potential, and r²SCAN found every structure here, with a cutoff of 330 eV, coarse grids and a held total spin. Energies are single points at those structures, with a free spin and the program's search for lower electronic states, in r²SCAN, r²SCAN+rVV10 and PBEsol at 570 eV, and in HSE06 and DD-PBE0 at 510 eV. (The cutoffs are smooth, and the program's warnings quote their upper ends, 10% higher.) Another method may prefer another site, spin or path than r²SCAN's. DD-PBE0 is PBE0 with 1/ε∞ of exact exchange, here 0.33. A full shell with a wide gap was tested for a magnetic state only in r²SCAN. There is no spin–orbit coupling, and no thermal or zero-point term. A cell's highest filled and lowest empty Kohn–Sham levels are given where they lie at the guest, shifted for its images, which can put them outside the gap.", "cells": "The film is modelled by 6 periodic cells, with no surface, which were chosen from 8 for a low energy, a wide gap and few dangling bonds. First the learned potential PET-MAD-S 1.6 quenched them from the melt at a median rate of about 70 K/ps, with springs to keep hot anions from pairing. r²SCAN, in an earlier build of our DFT code, then aged each by keeping whichever of over 100 local disturbances lowered it, and r²SCAN+rVV10 relaxed it to zero stress. This record uses 3 of them.", "check_against_measurements": "We found no measured energy of solution or charge level to check these against. Ten ions' bonds in silica, two silicate glasses and As₂Se₃ were a mean of 3.7% from those in X-ray absorption, and mostly too long, which missed our mark of 3%. The measured ions have compensating charges nearby, which these lack, and six are in a glass of another composition.", "known_errors": "Cells scatter by a median 0.14 eV, and in 10 trials another seed's first search moved the stablest energy by a mean of 0.15 eV (each about 6% of a typical one), and at worst by 0.65 eV. In cells four times as large, 9 energies at charge +1 moved by a mean of 0.02 eV (about 1%), 16 at +2 by 0.10 eV (2%), and 10 at higher charges by 0.25 eV (5%), and at worst by 0.53 eV. About a tenth of charged sites have a potential that is centred away from the guest, and can be further off. VASP's r²SCAN, at the same structures, differed from 21 energies of solution by a mean of 0.04 eV (1.5%). A search twice as hard found a site over 0.1 eV lower for 16 of 81 charges, and ended that much higher for 3. Real films have rarer and deeper sites, and other defects, than a few small cells do, and their density may differ.", "film_alone": {"atoms_in_a_cell": {"Hf": 18, "O": 72, "Si": 18}, "density_g_per_cm3": 5.52, "r²SCAN_permittivity_at_Γ_as_a_median_of_three_cells": {"static": 8.7, "optical": 3.03}, "gap_at_Γ_eV": {"r²SCAN": 4.81, "r²SCAN+rVV10": 4.77, "PBEsol": 4.25, "HSE06": 5.96, "DD-PBE0": 7.52}}, "definitions": "An energy of solution is that of moving one atom from its own crystal (hcp Tl, relaxed in each semilocal method on a dense mesh), or from the vacuum, to the lowest site found in a cell. Any electrons go to or from the middle of that method's gap. A real contact sets another Fermi level, and each eV higher adds the charge × 1 eV, so a negative energy needn't mean that the metal dissolves. A charge is the whole cell's, and needn't be the guest's oxidation state. Its images are corrected by Kumagai and Oba's scheme. Charges from 0 to +3 were tried. A learned potential relaxed over 100 starts in a cell, in its voids and its bonds, and at each charge r²SCAN relaxed the lowest few and some others. In cell 1 r²SCAN also started from low sites found there for Ta, Cs and Ga. In cell 2 r²SCAN also started from low sites found there for Y, Cd and Mo. In cell 3 r²SCAN also started from low sites found there for Ca, Zr and K. The guest replaces no atom, so a slow reaction with the film could end lower. A charge has values only if r²SCAN leaves no loose electron, hole or spin in the film in at least half of the cells, though the film's own bonds may take up or give a pair of electrons. A level under 0 or over the gap lies in a band. Two of the film's atoms count as bonded up to 0.33 Å over their covalent radii's sum, unless both are Si, Ge, B or P and they share two or more N, O or C neighbours. A bond is listed as broken or made only if their distance also changes by over 0.5 Å, and a metal's contacts with metals, Si or Ge aren't listed.", "stablest_charge_at_mid-gap": {"r²SCAN": "+1", "r²SCAN+rVV10": "+1", "PBEsol": "+1", "HSE06": "+1", "DD-PBE0": "+1"}, "its_mean_energy_of_solution_eV": {"from_its_crystal": {"r²SCAN": -0.83, "r²SCAN+rVV10": -1.01, "PBEsol": -0.55}, "from_the_free_atom": {"r²SCAN": -2.91, "r²SCAN+rVV10": -3.37, "PBEsol": -2.93, "HSE06": -2.75, "DD-PBE0": -2.86}}, "references'_moments_μB": {"the_free_atom": 1.0}, "mean_charge_levels_over_the_valence_edge_eV": {"r²SCAN": {"+3/+1": 0.24}, "r²SCAN+rVV10": {"+3/+1": 0.26}, "PBEsol": {"+3/+1": 0.11}, "HSE06": {"+3/+1": 1.0}, "DD-PBE0": {"+3/+1": 1.9}}, "methods_agree_on": {"the_stablest_charge": true, "the_sign_from_its_crystal": true, "the_sign_from_the_free_atom": true}, "by_charge": {"+1": {"mean_from_its_crystal_eV": {"r²SCAN": -0.83, "r²SCAN+rVV10": -1.01, "PBEsol": -0.55}, "mean_from_the_free_atom_eV": {"r²SCAN": -2.91, "r²SCAN+rVV10": -3.37, "PBEsol": -2.93, "HSE06": -2.75, "DD-PBE0": -2.86}, "r²SCAN_lowest_sites": {"cell 1": {"from_its_crystal_eV": -1.01, "the_same_in_VASP_6.6.1_eV": -1.01, "charge_correction_in_that_eV": 0.22, "film's_bonds_changed": "none", "neighbours_Å": "O 2.69", "guest's_Bader_charge_e": 0.88, "cell's_moment_μB": 0, "atoms_within_3.6_Å_of_the_guest_xyz": "O -0.19 -0.71 -2.59; O 0.11 1.86 2.10; O 1.73 -1.87 -1.51; O 2.52 0.05 1.55; O -2.02 -1.18 1.85; O 2.67 1.42 -0.65; O 0.56 -0.95 2.99; O -1.46 2.89 0.14; Si -1.25 2.68 1.73; O -2.06 1.15 -2.54; O 1.92 -2.77 1.06; Si 1.08 -1.67 -3.00"}, "cell 2": {"from_its_crystal_eV": -0.65, "charge_correction_in_that_eV": 0.19, "film's_bonds_changed": {"broken": {"Hf–O": 1}, "made": {"Hf–O": 1}}, "neighbours_Å": "O 2.59", "guest's_Bader_charge_e": 0.84, "cell's_moment_μB": 0, "atoms_within_3.6_Å_of_the_guest_xyz": "O -1.66 0.23 -1.97; O 2.20 1.53 -0.93; O -1.34 2.04 1.67; O -0.50 -0.09 2.97; O 2.92 -0.81 -0.21; O 1.26 -2.83 0.02; O 1.70 -0.52 -2.57; Si 2.77 0.11 -1.55; O -3.38 0.32 0.50; Hf -2.55 0.53 2.27; O -2.53 -2.32 -0.47; O -0.46 3.49 -0.35"}, "cell 3": {"from_its_crystal_eV": -0.84, "charge_correction_in_that_eV": 0.17, "film's_bonds_changed": {"broken": {"Hf–O": 1, "Si–O": 1}, "made": {"Si–O": 1}}, "neighbours_Å": "none (the nearest is O at 2.80)", "guest's_Bader_charge_e": 0.85, "cell's_moment_μB": 0, "atoms_within_3.6_Å_of_the_guest_xyz": "O -1.70 1.43 1.71; O -1.14 -1.22 2.40; O 2.71 1.11 0.37; O 0.24 3.11 0.82; Si -1.33 2.84 1.03; O 0.48 0.05 -3.28; O 1.54 1.58 2.51; O -0.25 -3.08 -1.44; O 1.72 -1.03 2.79; O 0.39 2.49 -2.37; O -2.68 -2.20 0.47; Si -1.79 -2.54 1.75"}}}, "+2": {"mean_from_its_crystal_eV": {"r²SCAN": 1.54, "r²SCAN+rVV10": 1.32, "PBEsol": 1.72}, "mean_from_the_free_atom_eV": {"r²SCAN": -0.54, "r²SCAN+rVV10": -1.03, "PBEsol": -0.67, "HSE06": -0.48, "DD-PBE0": -0.7}, "r²SCAN_lowest_sites": {"cell 1": {"from_its_crystal_eV": 1.33, "the_same_in_VASP_6.6.1_eV": 1.33, "charge_correction_in_that_eV": 0.66, "film's_bonds_changed": {"broken": {"Hf–O": 2, "Si–O": 1}, "made": {"Hf–O": 3}}, "neighbours_Å": "none (the nearest is O at 2.76)", "guest's_Bader_charge_e": 0.88, "cell's_moment_μB": 1.0, "atoms_within_3.6_Å_of_the_guest_xyz": "O -0.10 1.36 2.41; O 2.66 0.84 -0.40; O -0.66 -1.44 -2.32; O 1.25 -2.47 -0.99; O 2.42 -0.47 1.79; O -2.08 0.79 -2.09; O -1.58 2.78 0.61; Si -1.40 2.31 2.13; Si 0.76 -2.26 -2.55; Si -1.70 -0.45 -3.05; Si 3.29 0.72 1.10"}, "cell 2": {"from_its_crystal_eV": 1.54, "charge_correction_in_that_eV": 0.52, "film's_bonds_changed": {"broken": {"Hf–O": 5}, "made": {"Hf–O": 3}}, "neighbours_Å": "O 2.33, O 2.48, O 2.51, O 2.53", "guest's_Bader_charge_e": 1.27, "cell's_moment_μB": 1.0, "guest's_Hirshfeld_moment_μB": 0.46, "highest_filled_level": {"over_the_film's_valence_edge_eV": 0.06, "share_on_the_guest": 0.4}, "lowest_empty_level": {"over_the_film's_valence_edge_eV": 0.77, "share_on_the_guest": 0.44}, "atoms_within_3.6_Å_of_the_guest_xyz": "O -1.52 -1.51 -0.92; O -1.88 1.23 -1.04; O 1.19 -2.00 -0.93; O -0.29 -2.03 1.49; O -1.56 1.14 1.94; O 2.32 1.31 0.74; O 1.03 2.49 -1.06; O 1.62 -0.32 2.65; Hf -0.38 -3.15 -0.13; Si 2.02 1.16 2.33; Hf -3.01 -0.44 -1.53; Si 2.55 2.30 -0.54"}, "cell 3": {"from_its_crystal_eV": 1.75, "charge_correction_in_that_eV": 0.71, "film's_bonds_changed": {"broken": {"Hf–O": 1, "Si–O": 1}, "made": {"Si–O": 1}}, "neighbours_Å": "O 2.35, O 2.37, O 2.44, O 2.57", "guest's_Bader_charge_e": 1.23, "cell's_moment_μB": 1.0, "guest's_Hirshfeld_moment_μB": 0.42, "highest_filled_level": {"over_the_film's_valence_edge_eV": 0.07, "share_on_the_guest": 0.39}, "lowest_empty_level": {"over_the_film's_valence_edge_eV": 0.78, "share_on_the_guest": 0.41}, "atoms_within_3.6_Å_of_the_guest_xyz": "O -1.86 -1.12 -0.89; O 1.15 2.07 0.05; O 0.59 -1.08 -2.11; O 0.11 -1.98 1.63; O -0.56 1.66 -2.28; O 2.27 -1.94 0.24; O -2.94 0.89 0.41; O -1.11 0.55 3.03; O 3.17 0.39 0.82; Si -3.29 -0.48 -0.39; Si 2.74 1.93 0.46; Hf -0.96 -2.33 -2.32; Si 1.50 -2.79 1.37; Hf -0.02 3.29 -1.17"}}}, "+3": {"mean_from_its_crystal_eV": {"r²SCAN": 3.49, "r²SCAN+rVV10": 3.23, "PBEsol": 3.48}, "mean_from_the_free_atom_eV": {"r²SCAN": 1.41, "r²SCAN+rVV10": 0.88, "PBEsol": 1.09, "HSE06": 1.21, "DD-PBE0": 0.87}, "r²SCAN_lowest_sites": {"cell 1": {"from_its_crystal_eV": 3.32, "the_same_in_VASP_6.6.1_eV": 3.37, "charge_correction_in_that_eV": 1.3, "film's_bonds_changed": {"broken": {"Hf–O": 4, "Si–O": 1}, "made": {"Hf–O": 3}}, "neighbours_Å": "O 2.10, O 2.19, O 2.36, O 2.40, O 2.60, O 2.67", "guest's_Bader_charge_e": 1.66, "cell's_moment_μB": 0, "lowest_empty_level": {"over_the_film's_valence_edge_eV": 1.18, "share_on_the_guest": 0.38}, "atoms_within_3.6_Å_of_the_guest_xyz": "O 1.94 0.82 -0.08; O 0.21 -1.78 1.25; O -2.07 0.81 0.80; O -1.86 -0.36 -1.48; O 1.25 -1.22 -1.93; O -1.19 2.02 -1.26; Si -2.42 1.06 -0.79; O -0.19 1.23 2.64; O -0.36 -3.07 -0.99; Si 0.28 -3.25 0.48; Hf 0.61 -0.89 3.22; Hf 3.00 -0.22 -1.63; Si 0.32 -2.52 -2.36; O 2.41 -0.09 2.53"}, "cell 2": {"from_its_crystal_eV": 3.61, "charge_correction_in_that_eV": 1.33, "film's_bonds_changed": {"broken": {"Hf–O": 6}, "made": {"Hf–O": 3}}, "neighbours_Å": "O 2.20, O 2.31, O 2.33, O 2.36, O 2.48, O 2.57", "guest's_Bader_charge_e": 1.72, "cell's_moment_μB": 0, "lowest_empty_level": {"over_the_film's_valence_edge_eV": 0.63, "share_on_the_guest": 0.41}, "atoms_within_3.6_Å_of_the_guest_xyz": "O -1.46 -1.40 -0.86; O -0.09 -1.83 1.40; O -1.65 1.24 -1.07; O 1.22 -1.78 -0.98; O 2.09 1.18 0.66; O -1.43 1.15 1.80; O 1.08 2.41 -1.22; Hf -0.31 -3.12 -0.16; O 1.78 -0.30 2.75; Si 2.08 1.16 2.32; Hf -2.97 -0.37 -1.58; Si 2.55 2.20 -0.59"}, "cell 3": {"from_its_crystal_eV": 3.55, "charge_correction_in_that_eV": 1.61, "film's_bonds_changed": {"broken": {"Hf–O": 1}}, "neighbours_Å": "O 2.18, O 2.22, O 2.25, O 2.33, O 2.37", "guest's_Bader_charge_e": 1.71, "cell's_moment_μB": 0, "lowest_empty_level": {"over_the_film's_valence_edge_eV": 1.17, "share_on_the_guest": 0.4}, "atoms_within_3.6_Å_of_the_guest_xyz": "O 0.90 1.95 0.41; O -1.78 -1.19 -0.60; O 0.68 -1.25 -1.74; O 0.21 -1.70 1.58; O -0.47 1.38 -1.87; O 2.78 0.27 1.01; O -1.12 0.60 2.96; Si 2.54 1.86 0.71; O -3.14 0.85 0.41; Si -3.28 -0.57 -0.33; O 2.50 -2.24 0.42; Hf -0.92 -2.48 -2.12; Hf -0.07 3.25 -0.98; Si 1.45 -2.80 1.50; Hf 0.08 0.41 -3.52; O 2.05 0.69 -2.83"}}}}, "charges_with_no_value": {"0": "In r²SCAN an electron lies in the film, away from the guest, in most or all of the cells."}, "doubts": ["Some of these results are doubtful; see the notes after them."], "notes_on_the_results": {"doubts": ["At charge +1 in cell 3, the film ends 0.25 eV lower in r²SCAN once the guest is taken out again, and that gain isn't counted.", "At charge +2 in cell 1, in r²SCAN, r²SCAN+rVV10, PBEsol and HSE06, a hole lies in the film, or in a new bond between its anions.", "At charge +2 in cell 1, in DD-PBE0, much of the spin lies in the film, away from the guest.", "At charge +2 in cell 3, the film ends 0.25 eV lower in r²SCAN once the guest is taken out again, and that gain isn't counted."]}, "run_times": ["relaxations with a learned potential, and not DFT, 24 runs (109 atoms): 6 to 17 s each on one shared H100.", "relaxations at each charge, in r²SCAN at the searches' cutoff, in our DFT code, 3 runs (109 atoms): 53 to 88 s each on one H100.", "relaxations at each charge, in r²SCAN at the searches' cutoff, in our DFT code, 9 runs (109 atoms): 201 to 782 s each on 4 vCPUs (AMD EPYC 9755).", "relaxations of the film with the guest taken out, in r²SCAN at the searches' cutoff, in our DFT code, 9 runs (108 atoms): 113 to 316 s each on 4 vCPUs (AMD EPYC 9755).", "single points in r²SCAN, with the search for lower states, in our DFT code, 8 runs (108 atoms): 76 to 223 s each on 8 vCPUs (AMD EPYC 9755).", "single points in r²SCAN, then r²SCAN+rVV10, then PBEsol, with the search for lower states, in our DFT code, 12 runs (108 to 109 atoms): 161 to 319 s each on 8 vCPUs (AMD EPYC, AMD EPYC 9755).", "single points in HSE06, then DD-PBE0, with the search for lower states, in our DFT code, 3 runs (108 atoms): 18 to 23 s each on one H200.", "single points in HSE06, then DD-PBE0, with the search for lower states, in our DFT code, 9 runs (109 atoms): 17 to 33 s each on one H100.", "the free atom in r²SCAN, in our DFT code (1 atoms): 1,729 s on 8 vCPUs (Intel Xeon).", "the free atom in r²SCAN+rVV10, in our DFT code (1 atoms): 663 s on 8 vCPUs (AMD EPYC).", "the free atom in PBEsol, in our DFT code (1 atoms): 1,357 s on 8 vCPUs (Intel Xeon).", "the free atom in HSE06, in our DFT code (1 atoms): 475 s on 8 vCPUs (Intel Xeon).", "the free atom in DD-PBE0, in our DFT code (1 atoms): 453 s on 8 vCPUs (AMD EPYC 9755).", "the guest's own crystal, relaxed in r²SCAN, in our DFT code (2 atoms): 27 s on 8 vCPUs (AMD EPYC).", "the guest's own crystal, relaxed in r²SCAN+rVV10, in our DFT code (2 atoms): 35 s on 8 vCPUs (Intel Xeon).", "the guest's own crystal, relaxed in PBEsol, in our DFT code (2 atoms): 21 s on 8 vCPUs (Intel Xeon)."]}